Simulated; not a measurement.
{"formula": "SrAg2S2", "space_group": "P-3m1", "property": "dielectric response", "method": {"name": "r²SCAN perturbation theory, at 0 K", "program": "dft", "known_error": "In our tests against measurements, in r²SCAN, electronic permittivities over 5, in transition metals' compounds, were typically 16% too high (12 crystals), and static ones under 20 in those compounds were 13% off (10, mostly measured at room temperature)."}, "notes": ["In our tests on crystals that have gaps under 1.5 eV and no Pb or Bi, the electronic permittivity was up to 40% off.", "The indices and the reflectance, at normal incidence, hold well below the gap and above the vibrations, and the polarisability is by Clausius and Mossotti's relation. A single permittivity is a mean over directions, and the single index and the reflectance follow from the mean electronic permittivity. The principal indices are listed lowest first, and the birefringence is their spread.", "Tensors have x along a and y in the plane of a and b, and a Born tensor is that of the atom at its site's listed position, with a row for each direction of the field.", "The listed frequencies are harmonic, at Γ and transverse, with each degenerate set given once. Stability away from Γ wasn't calculated.", "The remaining notes are on the crystal's structure and ground state.", "r²SCAN puts Cu's and Ag's filled d levels too high, so such a compound's gap is typically 0.6 to 1.1 eV too narrow, and can close."], "caution": "Some of these results are doubtful; see the notes after them.", "structure": {"cell": {"a": 4.282, "c": 7.02}, "sites": [["Ag", "2d", "1/3", "2/3", 0.379], ["Sr", "1a", 0, 0, 0], ["S", "2d", "1/3", "2/3", 0.7603]], "relaxed_in": "r²SCAN", "starting_structure": "a calculated one from the Alexandria database"}, "values": {"static_permittivity": 14.0, "electronic_permittivity": 6.24, "ionic_permittivity": 7.77, "refractive_index": 2.5, "principal_refractive_indices": [2.497, 2.497, 2.502], "birefringence": 0.005, "reflectance_below_the_gap": 0.184, "electronic_polarisability_Å3_per_formula_unit": 16.9, "static_permittivity_tensor": [[14.4, 0, 0], [0, 14.4, 0], [0, 0, 13.3]], "electronic_permittivity_tensor": [[6.24, 0, 0], [0, 6.24, 0], [0, 0, 6.26]], "born_charges_e": [{"site": "Ag", "mean": 1.12, "tensor": [[1.2, 0, 0], [0, 1.2, 0], [0, 0, 0.97]]}, {"site": "Sr", "mean": 2.61, "tensor": [[2.46, 0, 0], [0, 2.46, 0], [0, 0, 2.9]]}, {"site": "S", "mean": -2.43}], "infrared_active_frequencies_cm-1": [72, 119, 176, 180], "permittivity_that_each_adds": [1.21, 0.3, 4.22, 2.04], "other_optical_frequencies_cm-1": [65, 73, 193, 259], "highest_polar_longitudinal_frequency_cm-1": 256}, "ground_state": {"method": "r²SCAN", "program": "dft", "energy_above_hull_meV_per_atom": 2, "magnetic_order": "none"}, "notes_on_the_results": {"notes": ["The k-mesh may be coarse for the vibrations. It wasn't refined further, since a small error in their forces would change the static permittivity by under 4%.", "The least direct gap is only 1.26 eV in r²SCAN, whose gaps are usually too narrow, so the electronic permittivity and the figures that grow with it may be too large. In our tests r²SCAN's ε∞ was 7% above measurement in GaAs, but 29% in Cu₂O, whose band edge has d states.", "Of the 7.77 that the ions add to the mean permittivity, 4.22 comes from the vibration at 176 cm⁻¹ (kinetic energy 69% S and 30% Sr), 2.04 from that at 180 cm⁻¹ (62% S and 38% Sr) and 1.21 from that at 72 cm⁻¹ (47% Sr, 40% Ag and 13% S). The polar vibrations' mean frequency, weighted by what each adds and taken over inverse squares, is 131 cm⁻¹.", "The lowest optical vibration's kinetic energy is 94% Ag, and the highest one's 99% S.", "The structure's symmetry forbids piezoelectricity."]}, "run_times": {"this_property": ["r²SCAN DFPT Γ-point phonons, permittivity and Born charges with their ground state (5 atoms, 243 k-points, further k-points of its own for the field's response): 17 s on 16 vCPUs (AMD EPYC)."]}}